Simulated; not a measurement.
{"formula": "K2Cu2OsO6", "space_group": "R-3m", "property": "relaxed structure and formation energy", "method": {"name": "r²SCAN", "program": "dft", "known_error": "On oxides and halides in our tests, it missed measured formation enthalpies by 0.07 eV per atom and volumes by 1% on average. Its competing phases and elements may have used any of our builds. Put on one zero, their energies agreed within 0.13 meV per atom in nine of ten, but about one magnetic run in fifty ended in another state."}, "notes": ["A learned potential took the relaxation's first steps, and DFT finished it. No distortion of lower symmetry was looked for, except any that an order of spins or orbitals brings, so the crystal may be unstable against one.", "The hull is built from a list of measured and predicted phases of these elements, in the same method. Most of those were relaxed by a learned potential and then loosely by DFT, which in a few left the potential's cell as it was.", "In our tests the cohesive energies of 22 transition metals missed by 0.4 eV per atom on average, and a compound carries its elements' errors in proportion.", "The formation energy is relative to bcc K, fcc Cu, hcp Os and O₂ molecules.", "Our list of phases has no other structure of this formula, so none was compared.", "r²SCAN binds monovalent Cu in oxides too weakly against divalent Cu and the metal, by about 0.1 eV for each Cu atom in our test against measurement. So it makes Cu₂O unstable against CuO and Cu, though the real one is stable.", "r²SCAN puts Cu's and Ag's filled d levels too high, so such a compound's gap is typically 0.8 to 1.5 eV too narrow, and can close."], "caution": "Some of these results are doubtful; see the notes after them.", "structure": {"cell": {"a": 5.794, "c": 15.802}, "sites": [["K", "6c", 0, 0, 0.2184], ["Cu", "6c", 0, 0, 0.4109], ["Os", "3a", 0, 0, 0], ["O", "18h", 0.1502, 0.8498, 0.0706]], "relaxed_in": "r²SCAN", "before_relaxation": {"source": "a calculated one from the Alexandria database", "space_group": "R-3m", "cell": {"a": 5.863, "c": 16.3}, "sites": [["K", "6c", 0, 0, 0.2155], ["Cu", "6c", 0, 0, 0.407], ["Os", "3a", 0, 0, 0], ["O", "18h", 0.1505, 0.8495, 0.0696]]}}, "values": {"formation_energy_eV_per_atom": -1.203, "energy_above_hull_meV_per_atom": 78, "cohesive_energy_eV_per_atom": 4.35, "band_gap_eV": 0.0, "states_at_fermi_level_per_eV_per_atom": 0.05, "unenhanced_sommerfeld_coefficient_mJ_per_K2_per_mol_of_atoms": 0.13, "density_g_per_cm3": 5.33, "volume_Å3_per_atom": 13.92, "magnetic_order": "none", "formation_energy_with_spin_orbit_eV_per_atom": -1.204, "band_gap_with_spin_orbit_eV": 0.0, "states_at_fermi_level_with_spin_orbit_per_eV_per_atom": null, "dimensions_of_bonding": 3, "is_polar": false, "nearest_neighbours_Å": {"Cu–O": 1.84, "Os–O": 1.88, "K–O": 2.78}, "neighbours": {"K": "9 O (3 at 2.78 and 6 at 2.99 Å) [3 more O at 3.46 Å]", "Cu": "3 O at 1.84 Å and 1 Cu at 2.82 Å [CuO₃ trigonal plane]", "Os": "6 O at 1.88 Å [OsO₆ octahedron]", "O": "1 Cu at 1.84 Å, 1 Os at 1.88 Å (Cu–O–Os 147°) and 3 K (1 at 2.78 and 2 at 2.99 Å)"}, "shortest_distances_of_other_pairs_Å": {"K–Cu": 3.04, "K–Os": 3.45, "Cu–Os": 3.56, "K–K": 3.72}, "lowest_mixture_of_other_formulas": [{"formula": "K2OsO4", "space_group": "Amm2", "share_of_atoms": 0.636, "formation_energy_eV_per_atom": -1.574, "structure_is_from": "our own calculations"}, {"formula": "CuO", "space_group": "C2/c", "share_of_atoms": 0.364, "formation_energy_eV_per_atom": -0.771, "structure_is_from": "the Materials Project"}], "energy_above_that_mixture_meV_per_atom": 78}, "notes_on_the_results": {"notes": ["The values with spin–orbit coupling rest on a further run, with no atom moved. All the others leave it out. The states vary steeply with energy near the Fermi level, so their average can be far from the density at that level itself.", "The states at the Fermi level are averaged over about 0.1 eV. Its bands overlap so little that this average may be what gives it most of them, so they and the Sommerfeld coefficient are only rough.", "Through its 3 O, Cu shares corners with 3 Os. Through its 6 O, Os shares corners with 6 Cu. That count leaves out K.", "No lower state came from starting with parallel or opposed spins.", "Any gap is under 0.05 eV, as the valence and conduction bands touch or nearly do.", "With spin–orbit coupling it has no gap, as the valence and conduction bands overlap by at least 0.04 eV."]}, "run_times": {"relaxation_and_ground_state": ["The learned potential PET-MAD, first guess at the structure, which DFT may not use (11 atoms): 11 s on 4 vCPUs (AMD EPYC).", "r²SCAN single point, 12 runs: from 7 s (11 atoms, 128 k-points, light settings) to 34 s (11 atoms, 5×5×5 k-mesh, spin-polarised, light settings) on 4 vCPUs (Intel Xeon), summing to 3.4 min.", "r²SCAN single point, 3 runs (22 atoms, 64 k-points, spin-polarised, light settings): 11 to 20 s each on 16 vCPUs (Intel Xeon), summing to 46 s.", "r²SCAN relaxation (11 atoms, 320 k-points, 6 steps): 14 s on 16 vCPUs (Intel Xeon).", "r²SCAN single point with band energies, 2 runs (11 atoms, 7×7×7 k-mesh): 15 s (bands at 190 k-points) and 15 s (bands at 527 k-points) on 16 vCPUs (Intel Xeon).", "r²SCAN single point with band energies (11 atoms, 7×7×7 k-mesh, bands at 48 k-points): 18 s on 4 vCPUs (Intel Xeon).", "r²SCAN single point with density of states (11 atoms, 5×5×5 k-mesh, 10×10×10 k-mesh for the density of states): 25 s on 4 vCPUs (Intel Xeon).", "r²SCAN+SOC single point with density of states (11 atoms, 5×5×5 k-mesh, 10×10×10 k-mesh for the density of states): 25 s on 16 vCPUs (Intel Xeon).", "r²SCAN+SOC single point with band energies (11 atoms, 5×5×5 k-mesh, bands at 9 k-points): 8 s on 16 vCPUs (Intel Xeon).", "Together these used 50 vCPU-minutes."]}}